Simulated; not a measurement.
{"molecule": "InO(OH)", "what": "The cross section and rate for the ionisation of hydroxooxoindium by electrons, with its polarisability, in the gas", "formula": "HInO2", "ligands": {"OH": "hydroxo"}, "about": "Each species is calculated as one molecule in vacuum, in its lowest form found. Molecules are chosen to fill series, and some have never been made.", "series": ["The ions of MO(OH), in the gas", "The ions of In(O)X, in the gas"], "method": {"structure": "The lowest form found of the neutral, a singlet, from starts that the learned potential OrbMol-v2 proposed. It was relaxed in ωB97X-D3(BJ), in PySCF.", "cross_section": "The binary-encounter-Bethe (BEB) model of Kim and Rudd (Phys. Rev. A 50, 3954), a formula with no fitted constant, on the binding and kinetic energies of Hartree–Fock orbitals from PySCF 2.15.1. Those are in def2-TZVP. The level with the largest share (100%) of the orbital that ωB97X-D3(BJ)'s ion lacks is moved to ωB97M-V's vertical ionisation energy, as is any that lies above that, and the others keep Hartree–Fock's energies, which are often too deep. The rates depend strongly on those levels, so they're rougher than the peak. It's the total over all the ions that a collision gives, but leaves out excitation followed by autoionisation. Orbitals of like energies are listed together. Atoms beyond Ne have that basis uncontracted, and SBKJC core potentials, after Huo and Kim (Chem. Phys. Lett. 319, 576). Ionisation from those cores is left out.", "on_G₀W₀'s_levels": "The same sum, on ωB97X-D3(BJ)'s orbitals in that basis, with their binding energies from PySCF's G₀W₀ (density-fitted, by analytic continuation), and with no level moved. Each estimates a band of the photoelectron spectrum, without spin–orbit coupling, though beyond about 20 eV a real band often breaks up into satellites. Levels that DFT puts deeper than 40 eV only keep DFT's energies, and are marked so. A level's make-up is Löwdin's, in the free atoms' orbitals.", "dipole_and_polarisability": "ωB97M-V without its VV10 term, in PySCF, with all electrons in x2c-TZVPPall and diffuse functions. The polarisability is the electronic part alone, from the dipole in small static fields."}, "checks_against_measurements": ["On 13 measured peak cross sections of main-group molecules (etchants, CO2 and halides of Si, Ga, Ge and Sn), BEB on Hartree–Fock's levels is off by a mean of 1.54 Å² (20.6%), and it misses the limits that were set beforehand (20% in values, 50% in their differences, and 85% of those with the right sign). Its mean signed error is -9.8%, and its largest is 3.71 Å². Its differences between related molecules are 38% off, and 10 of the 11 that are clearly not zero have the right sign. On those 13, BEB on G₀W₀'s levels is off by 22.7%, and misses the limits too. On 7 more (alcohols, oxides of nitrogen and C2H2), which are too few to judge, the two are off by 12.5% and 20.6%, or 16.1% and 19.5% with a rough value for SiMe4.", "The rates, and the cross sections away from the peak, aren't checked.", "On 240 measured photoelectron bands up to 20 eV, of 50 small closed-shell molecules with no metal (matched in order), G₀W₀ is off by a mean of 0.24 eV (1.6%) and at most 1.0 eV, which passes the limit of 3% that was set beforehand. On 58 measured first bands of closed shells, many with heavy atoms, G₀W₀ is off by a mean of 0.15 eV (1.3%) and at most 0.5 eV, which passes the limit of 3% that was set beforehand. Radicals' aren't checked.", "On 16 measured polarisabilities (of hydrides, halides, three metallocenes and OsO4), ωB97M-V is off by a mean of 0.31 Å³ (3.6%), which passes the limit of 6% that was set beforehand, as do its trends. It had no case like this one, so this counts as unchecked."], "vertical_ionisation_energy_eV": {"ωB97M-V": 9.35, "PBE0-D3(BJ)": 9.3, "r²SCAN-D4": 9.39, "B2GP-PLYP-D3(BJ)": 9.63, "CCSD(T)": 9.64}, "Hartree–Fock_orbitals_[binding_eV,kinetic_eV,electrons]": [[11.0, 57.4, 4, "moved to the ionisation energy"], [11.5, 51.9, 2], [14.2, 58.7, 2], [14.8, 54.9, 2], [18.3, 53.5, 2], [27.3, 112.9, 2], [28.9, 122.5, 8], [32.5, 82.1, 2], [36.3, 73.1, 2], [98.3, 89.6, 6], [145.6, 59.7, 2], [558.8, 794.6, 4]], "BEB_cross_section_Å²": {"10 eV": 0.134, "12 eV": 0.603, "15 eV": 1.44, "20 eV": 2.9, "30 eV": 4.89, "50 eV": 6.97, "70 eV": 7.66, "100 eV": 7.77, "200 eV": 6.69, "500 eV": 4.25, "1000 eV": 2.67}, "its_peak": {"eV": 89, "Å²": 7.8}, "BEB_rate_coefficient_for_Maxwellian_electrons_m³_per_s": {"kT = 2 eV": {"value": 2.8e-16, "with_the_methods'_highest_and_lowest_ionisation_energies": [2.4e-16, 2.9e-16]}, "kT = 3 eV": {"value": 2e-15, "with_the_methods'_highest_and_lowest_ionisation_energies": [1.8e-15, 2e-15]}, "kT = 5 eV": {"value": 1.1e-14, "with_the_methods'_highest_and_lowest_ionisation_energies": [1e-14, 1.1e-14]}, "kT = 10 eV": {"value": 5.3e-14, "with_the_methods'_highest_and_lowest_ionisation_energies": [5.1e-14, 5.3e-14]}}, "on_G₀W₀'s_levels": {"G₀W₀_levels_[binding_eV,kinetic_eV,electrons,make-up]": [[9.7, 58.4, 4, "90% O 2p"], [11.3, 57.2, 2, "80% O 2p"], [12.6, 58.9, 2, "93% O 2p"], [13.6, 54.1, 2, "73% O 2p"], [17.1, 54.6, 2, "67% O 2p"], [23.7, 110.2, 2, "63% In 4d, 26% O 2s"], [25.9, 121.0, 8, "99% In 4d"], [27.6, 84.2, 2, "63% O 2s, 24% In 4d"], [31.4, 73.9, 2, "71% O 2s"], [86.1, 89.8, 6, "100% In 4p", "DFT's"], [129.2, 60.5, 2, "99% In 4s", "DFT's"], [522.6, 793.9, 4, "100% O 1s", "DFT's"]], "BEB_cross_section_Å²": {"10 eV": 0.0626, "12 eV": 0.51, "15 eV": 1.47, "20 eV": 3.02, "30 eV": 5.19, "50 eV": 7.47, "70 eV": 8.21, "100 eV": 8.33, "200 eV": 7.18, "500 eV": 4.56, "1000 eV": 2.87}, "its_peak": {"eV": 90, "Å²": 8.35}, "BEB_rate_coefficient_for_Maxwellian_electrons_m³_per_s": {"kT = 2 eV": 2.5e-16, "kT = 3 eV": 1.9e-15, "kT = 5 eV": 1.1e-14, "kT = 10 eV": 5.5e-14}, "agreement": "Its first level, at 9.64 eV, is 3% above ωB97M-V's vertical ionisation energy. Its peak is 7% above that on Hartree–Fock's levels, and its rate at kT = 3 eV is 4% below theirs."}, "in_ωB97M-V": {"dipole_moment_D": 4.43, "mean_polarisability_Å³": 6.45}, "atoms_in_ωB97X-D3(BJ)_Å": "In 0.000 0.000 0.000; O -1.029 -1.229 -0.863; O 1.142 1.219 0.979; H 1.046 2.143 0.734", "run_times": ["ωB97X-D3(BJ) relaxations of a neutral species, with its vibrations, and its single points in four functionals and with spin–orbit coupling, and its ions at that structure, its Hartree–Fock orbitals and its dipole in small fields, in PySCF (4 atoms): 238 s on 4 vCPUs (AMD EPYC).", "ωB97X-D3(BJ) single points of a neutral and its cation, with the neutral's Hartree–Fock orbitals and G0W0 levels, in PySCF (4 atoms): 18 s on 4 vCPUs (AMD EPYC)."]}